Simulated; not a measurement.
{"formula": "ZrCuAgZn", "space_group": "F-43m", "property": "relaxed structure and formation energy", "method": {"name": "r²SCAN", "program": "dft", "known_error": "On alloys and other crystals with few anions or none in our tests, it missed measured formation enthalpies by 0.05 eV per atom and volumes by 1.5% on average. Its competing phases and elements may have used any of our builds. Put on one zero, their energies agreed within 0.13 meV per atom in nine of ten, but about one magnetic run in fifty ended in another state."}, "notes": ["A learned potential took the relaxation's first steps, and DFT finished it. No distortion of lower symmetry was looked for, except any that an order of spins or orbitals brings, so the crystal may be unstable against one.", "The hull is built from a list of measured and predicted phases of these elements, in the same method. Most of those were relaxed by a learned potential and then loosely by DFT, which in a few left the potential's cell as it was.", "In our tests the cohesive energies of 22 transition metals missed by 0.4 eV per atom on average, and a compound carries its elements' errors in proportion.", "The states at the Fermi level are averaged over about 0.1 eV.", "The formation energy is relative to ω-Zr (lower in r²SCAN than its usual form), fcc Cu, fcc Ag and hcp Zn.", "Our list of phases has no other structure of this formula, so none was compared."], "structure": {"cell": {"a": 6.339}, "sites": [["Zr", "4a", 0, 0, 0], ["Cu", "4c", 0.25, 0.25, 0.25], ["Ag", "4b", 0.5, 0.5, 0.5], ["Zn", "4d", 0.75, 0.75, 0.75]], "relaxed_in": "r²SCAN", "before_relaxation": {"source": "a calculated one from the Alexandria database", "space_group": "F-43m", "cell": {"a": 6.41}, "sites": [["Zr", "4a", 0, 0, 0], ["Cu", "4c", 0.25, 0.25, 0.25], ["Ag", "4b", 0.5, 0.5, 0.5], ["Zn", "4d", 0.75, 0.75, 0.75]]}}, "values": {"formation_energy_eV_per_atom": -0.149, "energy_above_hull_meV_per_atom": 68, "cohesive_energy_eV_per_atom": 3.63, "band_gap_eV": 0.0, "states_at_fermi_level_per_eV_per_atom": 0.37, "unenhanced_sommerfeld_coefficient_mJ_per_K2_per_mol_of_atoms": 0.87, "density_g_per_cm3": 8.55, "volume_Å3_per_atom": 15.92, "magnetic_order": "none", "dimensions_of_bonding": 3, "is_polar": false, "nearest_neighbours_Å": {"Cu–Ag": 2.74, "Zr–Cu": 2.74, "Zr–Zn": 2.74}, "neighbours": {"Zr": "4 Cu at 2.74 Å, 4 Zn at 2.74 Å and 6 Ag at 3.17 Å", "Cu": "4 Ag at 2.74 Å, 4 Zr at 2.74 Å and 6 Zn at 3.17 Å", "Ag": "4 Cu at 2.74 Å, 4 Zn at 2.74 Å and 6 Zr at 3.17 Å", "Zn": "4 Zr at 2.74 Å, 4 Ag at 2.74 Å and 6 Cu at 3.17 Å"}, "lowest_mixture_of_other_formulas": [{"formula": "Zr3Cu2Zn4", "space_group": "P-6", "share_of_atoms": 0.562, "formation_energy_eV_per_atom": -0.321, "structure_is_from": "our own calculations"}, {"formula": "ZrCu4Ag", "space_group": "F-43m", "share_of_atoms": 0.188, "formation_energy_eV_per_atom": -0.159, "structure_is_from": "the Materials Project"}, {"formula": "Ag", "share_of_atoms": 0.188}, {"formula": "ZrAg", "space_group": "P4/nmm", "share_of_atoms": 0.062, "formation_energy_eV_per_atom": -0.123, "structure_is_from": "the Materials Project"}], "energy_above_that_mixture_meV_per_atom": 68}, "notes_on_the_results": {"notes": ["No lower state came from starting with parallel or opposed spins."]}, "run_times": {"relaxation_and_ground_state": ["The learned potential PET-MAD, first guess at the structure, which DFT may not use (4 atoms): 18 s on 4 vCPUs (AMD EPYC).", "r²SCAN single point, 7 runs: from 6 s (4 atoms, 5×5×5 k-mesh, spin-polarised) to 18 s (8 atoms, 256 k-points, spin-polarised, light settings) on 4 vCPUs (AMD EPYC), summing to 68 s.", "r²SCAN relaxation, 2 runs (4 atoms, 4 steps): 10 s (9×9×9 k-mesh) and 20 s (15×15×15 k-mesh) on 4 vCPUs (AMD EPYC).", "r²SCAN single point with band energies (4 atoms, 9×9×9 k-mesh, bands at 132 k-points): 10 s on 4 vCPUs (AMD EPYC).", "Together these used 8.4 vCPU-minutes."]}}